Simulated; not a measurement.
{"fragment": "NbH", "formula": "NbH", "face": "NbSi₂(10-12)", "about": "Part of a network of reactions for the thermal atomic layer deposition of NbSi2 on itself. The slab was cut from the crystal at rev-vdW-DF2's lattice (a = 4.810, c = 6.607 Å), and is 7.6 Å thick, with its lowest 52% of atoms held and Si outermost. In rev-vdW-DF2 it had the lowest surface energy, by only 1 to 3%, of 24 endings of 6 low-index faces that aren't polar, each in its smallest cell, at chemical potentials midway between those of the film's equilibria with its two neighbouring solids. In rev-vdW-DF2's tests of this slab with Cl, CO and an adatom, a finer k-mesh than the energies' moved an energy of adsorption by up to 0.006 eV (0.5%), a wider cell (where the site was the same) by 0.01 eV (1.0%), and more held layers by 0.03 eV (2.5%), where the percentages are of those energies' mean size.", "method": "Plane-wave PAW DFT. rev-vdW-DF2 made the structures and vibrations, from starts that learned potentials proposed, and r²SCAN+rVV10, optB88-vdW and RPBE are single points on those structures. optB88-vdW is close kin to rev-vdW-DF2, so their agreement shows little, and RPBE has no dispersion, so it binds large fragments too weakly. A star marks what is adsorbed. Each fragment is alone in its cell on a clean face, where a film that grows is crowded and rough. Energies are electronic, with no zero-point energy unless they say so. The slab is Nb27Si60, with its lowest 45 atoms held, in a cell of 1.53 nm² by 22.5 Å, with a dipole correction. Its k-mesh is 2×2 shifted for structures and 3×3 shifted for energies, which are extrapolated from a Gaussian smearing of 0.2 eV. Each energy had a search for lower electronic states. rev-vdW-DF2's also tested for a magnet, and the other methods have spin only where it found one. Free molecules and solids were relaxed in rev-vdW-DF2 too, in cells and meshes of their own, and each method has one cutoff for them and the slab. Atoms count as bonded within 1.22 times the sum of their covalent radii plus 0.1 Å, and hollows of different stacking aren't told apart. Wavenumbers are with the slab held still, so by the reduced mass the stretch of a bond to one of its atoms is too low, by up to about half where that atom is much the lighter.", "search": "The learned potential PET-MAD relaxed 32 starts, which were made by docking it at random sites. It then tried 16 changes to the lowest. Another learned potential relaxed 48 more starts. DFT relaxed 5 of the proposed structures.", "known_errors": ["Against 9 binding energies of H, O and small molecules on Ru, Rh and Ir, derived from measurements, the mean absolute error was 0.33 eV (29% of the mean size) in rev-vdW-DF2, 0.49 (43%) in r²SCAN+rVV10, 0.33 (29%) in optB88-vdW and 0.29 (25%) in RPBE. In rev-vdW-DF2, all of them were too strong. RPBE's error is mostly that of NH₃ and two alkanes, which it binds too weakly or not at all. In rev-vdW-DF2, 7 differences between them of over 0.2 eV (0.61 on average) were 25% off, and 100% had the right sign. So rev-vdW-DF2 missed our pass mark (0.2 eV and 25%, with differences under 50% off and 85% right in sign). Trends between faces are barely tested. No measured case had a halogen, a precursor or a large ligand, or was on Mo or a compound.", "In all 26 whole reactions that were checked against tabulated enthalpies (of metal halides, carbonyls and RuO₄), all four methods put the way from the gaseous precursor to the film too far uphill, by a mean 1.6 to 1.9 eV a molecule (47% to 57% of the mean size). Their spread doesn't show this error, and how it's shared among the steps is unknown.", "A random 75 early fragments were searched again, about three times as hard and from another seed. In rev-vdW-DF2 that found a state over 0.1 eV lower (3% of a mean formation energy) in 6 of them, by at most 0.8 eV. The larger ones among them had had about 50 to 65 starts on PET-MAD, where later ones have 112."], "formation_energy_eV": {"reaction": "Nb(solid) + 0.5 H2(g) → NbH*", "rev-vdW-DF2": -0.07, "r²SCAN+rVV10": -0.2, "optB88-vdW": -0.05, "RPBE": 0.02, "range": "0.22 eV, of values near zero (0.15 eV without RPBE)", "signs": "too near zero to tell"}, "in_rev-vdW-DF2": {"bonded": "Nb to 3 Nb and 3 Si; H to 2 Nb", "bonds_to_the_slab_Å": {"Nb1–Si(s)": [2.53, 2.54, 2.56], "Nb1–Nb(s)": [2.69, 3.02, 3.13], "H2–Nb(s)": [1.96, 2.18]}, "own_bonds_Å": {"Nb1–H2": 2.07}, "bader_charge_e": 0.17, "bader_charges_e": {"Nb1": 0.68, "H2": -0.51}, "work_function_eV": {"clean": 4.98, "with_it": 4.66}, "d_band_centre_of_the_bonded_atoms_when_clean_eV": 0.61, "largest_move_of_a_slab_atom_Å": 1.43, "wavenumbers_cm-1": "132 168 186 610 908 1196", "poses_and_their_eV_above_it_on_the_structures_mesh": [["Nb to 3 Nb and 3 Si; H to 2 Nb", 0.0], ["Nb to 2 Nb and 5 Si; H to 1 Nb", 0.01], ["Nb to 2 Nb and 5 Si; H to 1 Nb", 0.07], ["Nb to 3 Nb and 3 Si; H to 1 Nb", 0.16], ["Nb to 2 Nb and 5 Si", 0.26]], "structure_Å": "Nb1 0.00 0.00 0.34; H2 -0.28 2.00 -0.12; Si(s) 0.41 -0.71 -2.05; Nb(s) -1.96 -1.88 -1.22; Nb(s) 1.29 1.73 -1.27; Nb(s) 2.59 -1.16 -0.70; Si(s) -2.50 0.35 -0.07; Si(s) 0.30 -2.51 0.13; Nb(s) -1.77 2.81 -1.50"}, "notes_on_the_results": {"doubts": ["It moves an atom of the slab by 1.43 Å, so it doesn't simply lie on the face as that was cut."]}, "run_times": ["a search for a fragment's poses with the learned potential PET-MAD (89 atoms): 159 s on 16 vCPUs (Intel Xeon).", "relaxations with a learned potential, and not DFT (89 atoms): 8 s on one shared H100.", "rev-vdW-DF2 relaxation of a slab, 6 runs (87 to 89 atoms): 33 to 224 s each on 16 vCPUs (AMD EPYC, Intel Xeon).", "rev-vdW-DF2 single point on a slab, with a search for lower electronic states, 4 runs (87 to 89 atoms): 16 to 358 s each on 16 vCPUs (AMD EPYC, Intel Xeon).", "r²SCAN+rVV10 single point on a slab, with a search for lower electronic states, 2 runs (87 to 89 atoms): 126 to 131 s each on 16 vCPUs (AMD EPYC).", "optB88-vdW single point on a slab, with a search for lower electronic states, 2 runs (87 to 89 atoms): 36 to 50 s each on 16 vCPUs (AMD EPYC).", "RPBE single point on a slab, with a search for lower electronic states, 2 runs (87 to 89 atoms): 31 to 36 s each on 16 vCPUs (AMD EPYC).", "rev-vdW-DF2 force constants of an adsorbate by finite differences in the DFT code (89 atoms): 143 s on 16 vCPUs (AMD EPYC)."]}